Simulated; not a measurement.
{"material": "amorphous SiO₂/largely crystalline HfO₂ with an oxide layer of 50% Ti and 50% U", "family": "dipole layers between amorphous silica and largely crystalline hafnia", "design": {"dopant": "U", "codopant": "Ti", "share": 50}, "added_cations_1e14_per_cm2": {"Ti": 3.63, "U": 3.63}, "method": "Learned potentials made this structure. NEP89 quenched the two films, and PET-MAD relaxed them, and then, with every mass set to 25 u, melted the middle of the stack at 5000 K, held it at 3200 K for 4.5 ps, cooled it to 1400 K in 9 ps and then to 100 K, and relaxed it. r²SCAN at 500 eV (PAW, Γ point, dipole correction) then relaxed it for up to 12 steps, towards 0.12 eV/Å. Atoms tagged 0 stayed where the potentials put them, and those tagged 2 moved as one body. The undoped stacks' and crystalline oxides' values were calculated beforehand in the DFT code, with the same PAW files. A threshold shift is the vacuum step of a blank, which is the same stack with a layer of HfO₂, less this stack's.", "check_against_measurements": "This method missed its check: for six elements, differences between mean shifts were 0.32 V off, where 0.25 was allowed and predicting no change gives 0.44. That supports a large change's direction, and not its size. The other quantities are unchecked. Measured with Ti alone, in other stacks: about +0.25 V for 1 nm of its oxide (Maeng et al., Applied Physics Letters 96, 082905, 2010). No measured shift was compared for U.", "limits": "There is no silicon channel, gate metal or fixed charge, and the layer was put at the interface by hand. The potentials have no explicit long-range electrostatics. PET-MAD's energies favour large dipoles more than r²SCAN's do, so it probably exaggerates differences between layers. The slab's free faces can set its gap. The melt's height is fixed by an assumed volume for each oxide, which the added thickness mostly repeats.", "note": "This is one small glass. Its step scatters from glass to glass by 0.6 to 1.2 V, depending on the layer, so only the mean of many is a prediction. A state's shares are as the DFT code divides it among the atoms, and another division would give other shares.", "zero_of_the_shifts": "The blank only adds HfO₂ to HfO₂, which should shift nothing, yet its vacuum step lies 0.26 ± 0.05 V from that of the stack with no layer, for an unknown cause. So the zero of these shifts is unsure by about that much, and those from the blank were mostly more negative than the measured ones. This layer's mean shift is negative from the blank and positive from the stack with no layer, so the calculation doesn't show which way it moves a threshold.", "threshold_shift_of_all_cells_V": {"mean": -0.193, "standard_error": 0.068, "cells": 116, "mean_from_the_stack_with_no_layer": 0.072}, "r2SCAN": {"vacuum_step_hafnia_less_silica_eV": -1.908, "slab_gap_eV": 1.714, "highest_filled_state_shares": {"O": 0.9, "Si": 0.01, "Hf": 0.01, "Ti": 0.03, "U": 0.04}, "lowest_empty_state_shares": {"O": 0.12, "Si": 0.0, "Hf": 0.01, "Ti": 0.01, "U": 0.86}, "threshold_shift_V": 0.526, "largest_force_left_eV_per_angstrom": 0.058, "dopants": {"Ti": {"effective_coordination_number": 4.36, "oxygen_bond_angstrom": 1.876, "share_of_its_oxygens_on_Si": 0.2, "share_of_its_oxygens_on_Hf": 0.8}, "U": {"effective_coordination_number": 4.75, "oxygen_bond_angstrom": 2.025, "share_of_its_oxygens_on_Si": 0.23, "share_of_its_oxygens_on_Hf": 0.64}}, "Si_O_Si_bridges": 41, "oxygens_on_one_Si": 14, "O_O_bonds": 0}, "structure_from_the_learned_potentials": {"cell_angstrom": [10.5, 10.5, 30.0], "elements": "O O O O O O O O Si O Si O O O Si O Si O O Si O Si O O Si Si Si O O O Si O O O Si O Si O O O Si O O O O O O O O Si Si Si Si O Si O O O O Si O O Si O Si O Si O O O Si Si Hf O O Hf Hf O O O O Hf O O O O O Hf O Hf O O O O Hf O O Hf O Hf O Hf O O O O O O Hf O O O O Hf Hf Hf O Hf O O Hf O O O Hf O Hf O O O Hf Hf O O Hf O Hf O O O Hf O Hf O O O O O Ti O O O O O O O O O U O O U O Ti O Ti O O Ti U O U", "tags": "0010101011011011001010000001111001010101011010001010001011110011101010112121222212122121111211212112121222112222121121221121221221221121111212111111111111111111111111111111", "positions_angstrom": [[5.346, 7.885, 5.752], [6.791, 5.822, 6.153], [5.778, 7.09, 14.715], [0.037, 2.566, 6.968], [6.707, 5.894, 12.521], [3.437, 4.273, 8.387], [7.391, 3.525, 11.795], [1.665, 0.792, 6.0], [3.537, 9.047, 11.464], [6.203, 0.58, 10.455], [1.586, 2.216, 6.762], [7.081, 5.192, 9.883], [9.997, 7.836, 11.211], [2.336, 8.826, 7.498], [7.213, 10.166, 9.584], [2.15, 3.456, 10.548], [7.77, 0.373, 6.601], [4.191, 5.452, 6.128], [1.119, 5.707, 18.905], [1.474, 7.513, 7.975], [4.108, 0.533, 20.425], [8.383, 5.905, 6.422], [7.542, 0.557, 8.196], [5.347, 9.317, 7.948], [9.937, 8.491, 6.212], [5.214, 8.133, 9.063], [2.143, 9.734, 6.137], [9.66, 2.195, 12.023], [3.558, 6.245, 13.09], [4.106, 8.14, 10.202], [9.247, 9.225, 11.592], [5.153, 6.782, 8.148], [8.458, 3.424, 8.287], [0.932, 1.374, 13.887], [2.932, 2.97, 9.202], [3.631, 0.095, 11.017], [5.375, 6.476, 6.551], [8.642, 8.633, 15.298], [8.534, 5.994, 8.047], [2.02, 8.521, 11.677], [9.028, 3.075, 6.789], [6.635, 10.202, 14.962], [9.472, 4.463, 10.461], [8.937, 9.77, 6.302], [1.308, 5.935, 11.758], [9.098, 7.178, 5.675], [3.725, 9.862, 5.696], [1.899, 6.135, 7.195], [8.652, 9.988, 10.3], [8.52, 4.809, 9.158], [6.234, 5.689, 14.065], [2.922, 4.879, 6.956], [5.168, 9.394, 6.32], [10.449, 7.977, 7.666], [8.085, 9.731, 14.257], [0.84, 8.941, 5.433], [6.673, 8.59, 9.694], [10.391, 10.203, 12.171], [8.088, 9.065, 12.759], [10.13, 1.022, 13.053], [6.382, 10.398, 5.887], [2.355, 1.893, 8.148], [1.057, 7.365, 11.078], [4.283, 2.253, 9.826], [5.863, 9.681, 16.378], [8.192, 1.866, 6.093], [4.806, 1.23, 10.974], [2.261, 3.598, 6.164], [1.512, 7.191, 9.527], [8.988, 4.465, 5.938], [9.031, 3.673, 11.865], [6.451, 4.797, 11.322], [4.005, 2.445, 24.142], [6.225, 9.572, 19.343], [2.716, 4.198, 24.512], [8.068, 7.049, 16.257], [1.34, 4.197, 23.042], [0.217, 9.447, 22.745], [7.997, 5.94, 22.551], [7.992, 9.442, 22.551], [6.49, 8.32, 17.068], [4.002, 9.445, 24.143], [9.448, 4.449, 13.241], [5.47, 5.946, 22.744], [5.156, 7.695, 24.563], [10.417, 3.161, 15.829], [2.744, 9.445, 22.559], [1.742, 2.304, 15.388], [1.653, 4.149, 20.974], [0.176, 0.676, 19.459], [6.813, 0.84, 20.862], [7.962, 7.694, 24.503], [5.771, 0.526, 17.287], [1.352, 2.438, 19.015], [1.339, 7.698, 23.044], [3.347, 6.332, 15.814], [2.711, 0.695, 24.514], [2.977, 9.33, 20.349], [1.632, 7.649, 20.794], [4.007, 5.945, 24.14], [0.987, 7.992, 17.297], [6.591, 4.197, 23.037], [6.947, 7.699, 20.824], [10.402, 7.698, 24.567], [5.158, 4.196, 24.564], [2.714, 7.698, 24.515], [4.099, 4.209, 20.567], [4.24, 2.351, 18.879], [9.25, 9.445, 24.135], [2.747, 5.949, 22.558], [0.22, 2.448, 22.746], [5.466, 9.447, 22.747], [1.942, 0.631, 16.595], [9.252, 2.446, 24.135], [5.445, 4.111, 19.043], [3.836, 7.818, 14.456], [5.153, 0.696, 24.566], [2.903, 2.446, 20.446], [7.96, 0.698, 24.5], [10.4, 0.696, 24.564], [2.714, 5.825, 20.407], [9.336, 9.59, 18.998], [7.963, 4.199, 24.512], [6.495, 5.928, 18.954], [6.583, 0.697, 23.034], [7.994, 2.454, 22.552], [7.916, 9.594, 20.458], [0.223, 5.948, 22.751], [10.405, 4.195, 24.566], [3.886, 1.911, 15.047], [1.337, 0.697, 23.042], [9.252, 5.944, 24.138], [2.287, 3.704, 13.788], [6.722, 2.48, 18.993], [6.586, 7.697, 23.034], [8.793, 6.945, 18.144], [5.384, 7.719, 19.069], [2.091, 3.84, 16.876], [1.594, 0.756, 20.961], [2.745, 2.443, 22.56], [8.013, 5.919, 20.331], [5.468, 2.447, 22.746], [8.192, 2.522, 20.403], [1.44, 9.648, 19.035], [4.847, 4.599, 11.225], [4.164, 7.616, 20.648], [7.385, 2.714, 14.712], [3.894, 5.895, 18.649], [5.539, 0.951, 19.141], [8.937, 0.602, 14.116], [7.476, 5.373, 15.136], [4.327, 8.868, 12.833], [2.147, 8.73, 15.178], [5.05, 4.164, 17.02], [5.06, 1.844, 12.48], [8.985, 4.486, 17.39], [6.874, 4.216, 20.891], [9.813, 6.073, 15.576], [0.053, 3.828, 18.145], [5.267, 4.365, 14.096], [9.395, 2.076, 18.647], [0.12, 7.721, 18.926], [4.358, 9.316, 15.893], [2.494, 9.413, 16.75], [3.753, 8.859, 18.422], [9.277, 4.505, 15.057], [9.542, 7.394, 20.538], [9.298, 4.291, 20.041], [3.476, 5.076, 16.973], [2.938, 4.64, 12.201], [9.305, 0.788, 20.887], [5.632, 2.297, 14.554]]}, "structure_after_r2SCAN": {"cell_angstrom": [10.5, 10.5, 30.0], "elements": "O O O O O O O O Si O Si O O O Si O Si O O Si O Si O O Si Si Si O O O Si O O O Si O Si O O O Si O O O O O O O O Si Si Si Si O Si O O O O Si O O Si O Si O Si O O O Si Si Hf O O Hf Hf O O O O Hf O O O O O Hf O Hf O O O O Hf O O Hf O Hf O Hf O O O O O O Hf O O O O Hf Hf Hf O Hf O O Hf O O O Hf O Hf O O O Hf Hf O O Hf O Hf O O O Hf O Hf O O O O O Ti O O O O O O O O O U O O U O Ti O Ti O O Ti U O U", "tags": "0010101011011011001010000001111001010101011010001010001011110011101010112121222212122121111211212112121222112222121121221121221221221121111212111111111111111111111111111111", "positions_angstrom": [[5.346, 7.885, 5.752], [6.791, 5.822, 6.153], [5.753, 7.131, 14.61], [0.037, 2.566, 6.968], [6.695, 5.967, 12.39], [3.437, 4.273, 8.387], [7.392, 3.557, 11.739], [1.665, 0.792, 6.0], [3.545, 9.098, 11.362], [6.202, 0.58, 10.454], [1.586, 2.216, 6.762], [7.072, 5.198, 9.82], [10.033, 7.847, 11.172], [2.336, 8.826, 7.498], [7.202, 10.166, 9.563], [2.142, 3.494, 10.542], [7.77, 0.373, 6.601], [4.191, 5.452, 6.128], [1.099, 5.974, 18.511], [1.474, 7.513, 7.975], [4.152, 0.72, 20.032], [8.383, 5.905, 6.422], [7.542, 0.557, 8.196], [5.347, 9.317, 7.948], [9.937, 8.491, 6.212], [5.214, 8.133, 9.063], [2.143, 9.734, 6.137], [9.64, 2.195, 11.858], [3.679, 6.343, 12.824], [4.041, 8.154, 10.123], [9.299, 9.254, 11.488], [5.153, 6.782, 8.148], [8.458, 3.424, 8.287], [0.995, 1.535, 13.659], [2.932, 2.97, 9.202], [3.585, 0.151, 10.944], [5.375, 6.476, 6.551], [8.637, 8.715, 15.184], [8.534, 5.994, 8.047], [2.064, 8.522, 11.709], [9.028, 3.075, 6.789], [6.674, 10.304, 14.704], [9.499, 4.513, 10.427], [8.937, 9.77, 6.302], [1.338, 5.954, 11.753], [9.098, 7.178, 5.675], [3.725, 9.862, 5.696], [1.899, 6.135, 7.195], [8.674, 9.985, 10.208], [8.52, 4.809, 9.158], [6.195, 5.744, 13.914], [2.922, 4.879, 6.956], [5.168, 9.394, 6.32], [10.449, 7.977, 7.666], [8.152, 9.815, 14.11], [0.84, 8.941, 5.433], [6.649, 8.593, 9.725], [10.459, 10.236, 12.037], [8.142, 9.12, 12.645], [10.187, 1.068, 12.89], [6.382, 10.398, 5.887], [2.355, 1.893, 8.148], [1.085, 7.393, 11.066], [4.29, 2.288, 9.831], [5.866, 9.825, 16.082], [8.192, 1.866, 6.093], [4.808, 1.243, 10.953], [2.261, 3.598, 6.164], [1.541, 7.2, 9.53], [8.988, 4.465, 5.938], [9.03, 3.677, 11.772], [6.46, 4.82, 11.247], [4.036, 2.648, 23.7], [6.276, 9.768, 18.962], [2.747, 4.402, 24.07], [7.989, 7.117, 16.05], [1.37, 4.4, 22.6], [0.248, 9.651, 22.304], [8.028, 6.144, 22.109], [8.022, 9.646, 22.109], [6.471, 8.477, 16.804], [4.032, 9.648, 23.701], [9.48, 4.456, 13.12], [5.501, 6.15, 22.302], [5.186, 7.899, 24.121], [10.446, 3.3, 15.691], [2.774, 9.649, 22.117], [1.759, 2.454, 15.18], [1.67, 4.356, 20.507], [0.22, 0.881, 19.01], [6.858, 1.043, 20.434], [7.992, 7.897, 24.062], [5.771, 0.734, 16.895], [1.377, 2.608, 18.632], [1.369, 7.902, 22.602], [3.191, 6.482, 15.469], [2.741, 0.899, 24.072], [3.001, 9.536, 19.962], [1.623, 7.846, 20.371], [4.038, 6.148, 23.698], [0.968, 8.158, 16.906], [6.621, 4.4, 22.595], [6.909, 7.864, 20.383], [10.433, 7.901, 24.125], [5.188, 4.399, 24.122], [2.744, 7.902, 24.073], [4.129, 4.419, 20.157], [4.29, 2.545, 18.494], [9.281, 9.648, 23.693], [2.778, 6.152, 22.116], [0.25, 2.651, 22.304], [5.497, 9.651, 22.305], [1.865, 0.77, 16.379], [9.283, 2.65, 23.694], [5.493, 4.287, 18.655], [3.83, 7.957, 14.214], [5.184, 0.9, 24.124], [2.938, 2.646, 20.02], [7.991, 0.902, 24.058], [10.431, 0.9, 24.122], [2.748, 6.028, 19.986], [9.365, 9.816, 18.487], [7.994, 4.402, 24.071], [6.522, 6.119, 18.478], [6.614, 0.901, 22.592], [8.024, 2.658, 22.11], [8.005, 9.748, 20.022], [0.253, 6.152, 22.309], [10.435, 4.398, 24.124], [3.865, 2.009, 14.947], [1.367, 0.9, 22.6], [9.282, 6.148, 23.696], [2.343, 3.89, 13.763], [6.767, 2.661, 18.561], [6.617, 7.9, 22.592], [8.805, 7.047, 17.929], [5.408, 7.895, 18.708], [2.131, 4.017, 16.656], [1.637, 0.93, 20.513], [2.776, 2.647, 22.118], [8.051, 6.165, 19.876], [5.498, 2.651, 22.304], [8.214, 2.709, 19.985], [1.458, 9.804, 18.633], [4.858, 4.601, 11.119], [4.155, 7.81, 20.269], [7.364, 2.767, 14.599], [3.927, 6.086, 18.233], [5.587, 1.122, 18.793], [9.05, 0.654, 14.009], [7.458, 5.425, 14.946], [4.479, 8.952, 12.642], [2.16, 8.959, 14.832], [5.097, 4.294, 16.617], [5.062, 1.857, 12.468], [8.933, 4.646, 17.081], [6.906, 4.433, 20.424], [9.786, 6.221, 15.337], [0.064, 4.071, 17.855], [5.234, 4.414, 13.907], [9.424, 2.308, 18.272], [0.141, 7.98, 18.575], [4.372, 9.451, 15.598], [2.466, 9.565, 16.45], [3.776, 9.057, 18.061], [9.263, 4.627, 14.905], [9.468, 7.828, 20.206], [9.353, 4.5, 19.691], [3.505, 5.223, 16.595], [2.992, 4.711, 12.081], [9.347, 0.951, 20.439], [5.621, 2.374, 14.536]]}, "run_times": ["melt and quench of 2 cells with the learned potential PET-MAD, 64 runs (172 atoms): 2,239 to 7,518 s each on 4 vCPUs (AMD EPYC, Intel Xeon).", "r²SCAN relaxation, 127 runs (172 atoms): 419 to 7,161 s each on 16 vCPUs (AMD EPYC, Intel Xeon).", "HSE06 single point, 3 runs (172 atoms): 728 to 854 s each on 16 vCPUs (AMD EPYC)."]}